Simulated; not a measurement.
{"formula": "Ni3GaAl2", "space_group": "P4/mmm", "property": "optical response and colour of a metal", "method": {"name": "r²SCAN", "program": "dft", "known_error": "In our tests on 21 metals, its reflectance near 633 nm missed the measured one by 4 percentage points in the median, but by 19 to 28 in copper, TiN and AuAl₂, and in an earlier test by 38 in VN."}, "notes": ["The spectrum is that of independent particles, without local fields or spin–orbit coupling. The free electrons' damping isn't calculated, but taken as 0.1 eV. The transitions between bands are smeared by 0.1 eV, and their lifetimes, which would smooth peaks and dips, are left out.", "A reflectance is a flat surface's at normal incidence, and the colour is that of its mirror reflection in daylight. They and ε are means over polarisations. The film is free-standing and has that mean ε, and the sunlight is AM1.5G. The sphere is far smaller than the wavelength, and a value for a range is a mean over photon energy. The dip is the lowest clear local minimum from 390 to 750 nm, and its place is only rough.", "The lowest plasmon is taken as the first energy at which ε₁ rises through zero with an ε₂ under 2, or under 5 if that zero is sharp. The strongest peak of energy loss can lie far higher. Over 8 eV ε₁ often grazes zero, so the plasmon can be many eV wide, and another zero could have counted. Its energy hasn't been tested against measurement."], "structure": {"cell": {"a": 2.873, "c": 8.568}, "sites": [["Ni", "1a", 0, 0, 0], ["Ni", "2g", 0, 0, 0.3327], ["Ga", "1d", 0.5, 0.5, 0.5], ["Al", "2h", 0.5, 0.5, 0.166]], "relaxed_in": "r²SCAN", "starting_structure": "a calculated one from the Alexandria database"}, "values": {"unscreened_plasma_energy_of_free_electrons_eV": 7.0, "least_unscreened_plasma_energy_over_polarisations_eV": 6.73, "polarisation_of_plasmon_and_onset": "none, as they are those of the mean ε", "lowest_plasmon_eV": 18.07, "interband_onset_eV": null, "reflectance_percent": {"450 nm": 46, "550 nm": 37, "633 nm": 32, "650 nm": 33}, "permittivity_at_633_nm": {"ε1": 1.3, "ε2": 6.8}, "dip_in_reflectance": {"wavelength_nm": 610, "reflectance_percent": 32}, "interband_ε2": {"0.5 eV": 9.0, "0.75 eV": 2.9, "1 eV": 2.0, "1.25 eV": 3.7, "1.5 eV": 4.2, "2 eV": 6.4, "3 eV": 11, "5 eV": 7.9}, "colour_CIELAB": {"L*": 67, "a*": -3, "b*": -11, "C*": 11}, "sunlight_absorbed_by_an_opaque_piece_percent": 38, "daylight_through_a_10_nm_film_percent": 41, "width_of_hyperbolic_range_eV": 0.0, "absorption_of_a_small_sphere_in_water_um2_per_um3": {"400 to 700 nm": 20, "700 to 1350 nm": 10}, "mean_interband_ε2_from_800_to_2500_nm": 3.6}, "ground_state": {"method": "r²SCAN", "program": "dft", "energy_above_hull_meV_per_atom": 10, "magnetic_order": "none"}, "notes_on_the_results": {"notes": ["The free electrons' plasma energy is 7.00 eV (7.1 across c and 6.7 along c). The mean ε₁ first rises through zero at 1.88 eV, but with an ε₂ of 6.3 that is too damped to count as a plasmon. The lowest zero that is sharp, or has little loss, is the plasmon at 18.07 eV.", "Up to 8 eV, the mean ε₂ of the transitions between bands has local peaks of 14 at 2.6 eV, 19 at 4.5 eV and 12 at 5.6 eV. It is already over 1 at 0.3 eV, the lowest energy that is looked at, so no onset is given. A clear window, in which it stays under 1 just above the plasmon, is looked for only where the plasmon lies under 5 eV.", "At 633 nm, depending on the polarisation, it reflects 33% across c and 30% along c, a contrast of 3 points.", "Between 0.5 and 5 eV, a small sphere of it in water absorbs with its most prominent peak at 3.30 eV, where its cross-section for each volume is 37 μm² per μm³ and ε is −0.15 + 7.7i for the polarisation that absorbs most. By 5 eV that cross-section has risen further, to 52. The sphere's plasmon needs ε₁ near −3.5 and a small ε₂.", "From 2.70 eV to 2.89 eV, ε₁ is negative for one polarisation and positive for another, and that is the widest of several such stretches. But to count as hyperbolic it has to be larger in size than ε₂ in both, and no such range is 0.05 eV wide. Within that stretch it comes nearest at 2.84 eV, where ε is −0.58 + 12i across c and 0.65 + 13i along c."]}, "run_times": {"this_property": ["r²SCAN single point with independent-particle optics (6 atoms, 864 k-points, 432-point k-mesh for the optics, 77 bands, k·p interpolation between the k-points): 46 s on 4 vCPUs (AMD EPYC)."]}}